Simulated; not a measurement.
{"formula": "RbY2CuS4", "space_group": "Cmcm", "property": "Seebeck coefficient against doping and temperature", "of": {"carriers": "holes"}, "method": {"name": "Boltzmann equation at a constant relaxation time, on r²SCAN's bands with spin–orbit coupling", "program": "The DFT code and BoltzTraP2 26.3.1", "known_error": "In our only tests with gaps over 1 eV in r²SCAN, on three oxides and TiCoSb, whose gaps reach 2.2 eV, it fell short of all 14 measured coefficients, typically by a third. Our checks add no k-points between the lines that a note describes, so a value can occasionally be off by several times what they show, above all where many bands cross near an edge, as in a supercell."}, "notes": ["Each mass is that of one parabolic band with as many holes and the same conductivity or Seebeck coefficient. Those are of the holes alone, and count the undoped crystal's own among them.", "While one sign of carrier conducts, the coefficient depends on how the relaxation time changes with energy, and not on its length. The second set of values has scattering in proportion to the density of states, which in doped crystals missed measurements by more, nearly always falling short, and sometimes had the wrong sign.", "Doping only moves the Fermi level in the static crystal's bands, which is crude at 10²¹ per cm³. Phonon drag and polarons are left out, and whether the crystal can be so doped or so heated isn't calculated.", "The remaining notes are on the crystal's structure and ground state.", "r²SCAN puts Cu's and Ag's filled d levels too high, so such a compound's gap is typically 0.6 to 1.1 eV too narrow, and can close."], "caution": "Some of these results are doubtful; see the notes after them.", "structure": {"cell": {"a": 3.975, "b": 13.706, "c": 13.747}, "sites": [["Rb", "4c", 0, 0.107, 0.25], ["Y", "8f", 0, 0.3656, 0.0618], ["Cu", "4c", 0, 0.8343, 0.25], ["S", "4a", 0, 0, 0], ["S", "4c", 0, 0.424, 0.25], ["S", "8f", 0, 0.2601, 0.6092]], "relaxed_in": "r²SCAN", "starting_structure": "a calculated one from the Materials Cloud three-dimensional crystals database, as copied in the data set Massive Atomic Diversity"}, "values": {"net_doping_per_cm3": [1e+18, 1e+19, 1e+20, 1e+21], "seebeck_coefficient_microvolt_per_K": {"300 K": [550, 355, 179, 80], "600 K": [691, 493, 302, 150], "900 K": [699, 566, 371, 192]}, "seebeck_coefficient_with_scattering_by_density_of_states_microvolt_per_K": {"300 K": [467, 271, 92, 1], "600 K": [587, 390, 199, 72], "900 K": [470, 472, 281, 131]}, "seebeck_coefficient_by_axis_microvolt_per_K": {"a": {"300 K": [558, 362, 189, 89], "600 K": [704, 506, 315, 159], "900 K": [717, 575, 379, 197]}, "b": {"300 K": [493, 296, 109, 13], "600 K": [599, 401, 208, 58], "900 K": [174, 468, 280, 118]}, "c": {"300 K": [538, 342, 160, 30], "600 K": [645, 447, 254, 95], "900 K": [687, 521, 326, 158]}}, "conductivity_over_relaxation_time_1e18_per_ohm_m_s": {"300 K": [0.023, 0.23, 2.0, 11], "600 K": [0.014, 0.14, 1.3, 10], "900 K": [0.012, 0.11, 1.1, 9.5]}, "conductivity_over_relaxation_time_by_axis_1e18_per_ohm_m_s": {"a": {"300 K": [0.051, 0.51, 4.6, 28], "600 K": [0.034, 0.34, 3.3, 27], "900 K": [0.029, 0.28, 2.8, 25]}, "b": {"300 K": [0.0038, 0.036, 0.25, 0.48], "600 K": [0.0013, 0.012, 0.11, 0.41], "900 K": [0.0009, 0.0063, 0.058, 0.34]}, "c": {"300 K": [0.014, 0.14, 1.2, 4.3], "600 K": [0.0069, 0.069, 0.63, 3.5], "900 K": [0.0044, 0.043, 0.41, 3.0]}}, "undoped_seebeck_coefficient_microvolt_per_K": {"600 K": -530, "900 K": -419}, "undoped_seebeck_coefficient_with_scattering_by_density_of_states_microvolt_per_K": {"600 K": -875, "900 K": -651}, "undoped_seebeck_coefficient_by_axis_microvolt_per_K": {"a": {"600 K": -459, "900 K": -369}, "b": {"600 K": -1062, "900 K": -766}, "c": {"600 K": null, "900 K": null}}, "undoped_conductivity_over_relaxation_time_1e18_per_ohm_m_s": {"600 K": 5.3e-05, "900 K": 0.0052}, "undoped_conductivity_over_relaxation_time_by_axis_1e18_per_ohm_m_s": {"a": {"600 K": 0.00012, "900 K": 0.012}, "b": {"600 K": 2.7e-05, "900 K": 0.0026}, "c": {"600 K": 1.6e-05, "900 K": 0.0012}}, "undoped_carriers_of_each_sign_per_cm3": {"600 K": 980000000000000.0, "900 K": 1.1e+17}, "fermi_level_below_the_valence_band_top_eV": {"300 K": [-0.1, -0.04, 0.03, 0.14], "600 K": [-0.28, -0.16, -0.04, 0.11], "900 K": [-0.49, -0.31, -0.13, 0.07]}, "conductivity_mass_in_electron_masses": {"300 K": [1.2, 1.2, 1.4, 2.6], "600 K": [2.0, 2.0, 2.1, 2.8], "900 K": [2.5, 2.6, 2.6, 3.0]}, "seebeck_mass_in_electron_masses": {"300 K": [1.6, 1.6, 1.7, 2.8], "600 K": [2.3, 2.3, 2.4, 3.1], "900 K": [2.7, 2.7, 2.8, 3.0]}, "highest_power_factor_over_relaxation_time_1e10_W_per_m_K2_s": {"300 K": 7.1, "600 K": 23, "900 K": 35}, "doping_at_that_power_factor_per_cm3": {"300 K": 1e+21, "600 K": 1e+21, "900 K": 1e+21}, "seebeck_coefficient_at_that_power_factor_microvolt_per_K": {"300 K": 80, "600 K": 150, "900 K": 192}, "with_a_coefficient_of_at_least_100_microvolt_per_K": {"highest_power_factor_over_relaxation_time_1e10_W_per_m_K2_s": {"300 K": 6.9}, "doping_at_that_power_factor_per_cm3": {"300 K": 2e+20}, "seebeck_coefficient_at_that_power_factor_microvolt_per_K": {"300 K": 129}}, "gap_of_these_bands_eV": 1.21}, "ground_state": {"method": "r²SCAN", "program": "dft", "energy_above_hull_meV_per_atom": 0, "magnetic_order": "none"}, "notes_on_the_results": {"notes": ["The undoped crystal's own electrons and holes change the coefficient by 10 μV/K or more up to 10¹⁸ per cm³ at 900 K, and the second set's often at heavier doping and lower temperature too. Those values hang on the gap, and on giving electrons and holes the same relaxation time. r²SCAN usually makes a gap too narrow.", "The bands have a gap of 1.21 eV, against a gap of 1.22 eV without spin–orbit coupling.", "The sums count the calculated bands' states within 1.2 eV of the band edges, with BoltzTraP2's limit on the Fermi function's argument (fd._FD_XMAX) set to 60. For the second set, our script finds the mean squared velocity at each energy in bins of 0.005 meV, on up to eight randomly shifted k-meshes.", "BoltzTraP2 interpolated the bands from 488 k-points that symmetry leaves distinct, and misses further points near the edges by about 1 meV. The crystal's lattice planes lie up to 13.7 Å apart, so each k-point near a band edge was put on a line of 16 across the zone, at right angles to those planes. As a check, the sums were repeated with lines of half as many, and with a Fourier series that is smoother from one line to the next, each time with other random shifts. That changes the given tables of Seebeck coefficients and conductivities by 3% or less, with a coefficient's size taken as at least 86 μV/K and at most 500. Any that it changes by over 5%, or doesn't give, is null, as is an axis's coefficient wherever its conductivity is. So is any mass or power factor that rests on one, or itself changes by over 10%, or whose best doping isn't settled.", "The undoped values hang on the gap, and the coefficient above all on the assumption that electrons and holes have the same relaxation time. At 600 K they hold only for a perfect crystal, since a real one's defects can outnumber so few carriers. At 300 K so few carriers cross the gap that they aren't given.", "The values without an axis are for grains of all orientations side by side. It can conduct under 5% as well along b as it does at best, so the coefficient there is of little use, and a few carriers of the other sign can set it.", "The highest power factor is sought among the dopings of 10¹⁷ to 10²¹ per cm³ that give the coefficient the carriers' own sign, and leave the Fermi level within 0.5 eV of the gap. At 300, 600 and 900 K it is still rising at one of those limits. At 300 K its coefficient is under 100 μV/K in size, so the carriers' own conduction of heat would leave a poor thermoelectric."]}, "run_times": {"this_property": ["r²SCAN+SOC single point with band energies, 3 runs (16 atoms, 24 k-points): from 20 s (bands at 28 k-points) to 50 s (bands at 96 k-points) on 16 vCPUs (AMD EPYC), summing to 1.8 min.", "r²SCAN+SOC single point with band energies, 2 runs (16 atoms, 24 k-points, bands at 165 k-points): 70 s to 2.7 min each on 16 vCPUs (Intel Xeon).", "BoltzTraP2, band interpolation and Boltzmann transport, 3 runs (16 atoms, 10 bands): from 16 s (260 irreducible k-points) to 25 s (488 irreducible k-points) on 4 vCPUs (AMD EPYC), summing to 65 s.", "Together these used 95 vCPU-minutes."]}}